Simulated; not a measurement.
{"formula": "Ba2LaAg5S6", "space_group": "C2/m", "property": "point defect", "of": {"defect": "Ba vacancy"}, "method": {"name": "r²SCAN supercell at one k-point, searched from several starting structures in PBEsol, corrected for its size, and set against HSE06's band edges", "program": "VASP 6.6.1, with our DFT code for the band edges and the permittivity, and pydefect 0.10.1 for the correction"}, "notes": ["Charges from +2 to −2 were calculated, in a supercell of 56 atoms whose images lie 9.5 Å apart. There, at one mean-value k-point, away from Γ, VASP relaxed 30 defect structures with PBEsol, and then, with r²SCAN, the best at each charge that the defect held. A relaxation stops, often at its first step in the second functional, once it is predicted to gain under 4 meV more in the first or 8 meV in the second, and that gain is counted. One that runs out of steps may have up to 50 meV left. The size correction (after Kumagai and Oba) uses a static permittivity of 13.2 to 14.9 by axis.", "Only the nearest neighbours are listed, so longer bonds may be left out.", "The remaining notes are on the crystal's structure and ground state.", "r²SCAN puts Cu's and Ag's filled d levels too high, so such a compound's gap is typically 0.6 to 1.1 eV too narrow, and can close."], "caution": "Some of these results are doubtful; see the notes after them.", "values": {"host_band_gap_eV": 2.25, "stable_charges": [-1, -2], "further_charges_may_be_stable": true, "transition_levels": [{"charges": "-1/-2", "above_valence_band_eV": null, "below_conduction_band_eV": null}], "formation_energy_with_fermi_level_at_valence_band_top_eV": {"+2": 1.75, "-1": null, "-2": 2.56}, "formation_energy_with_fermi_level_in_mid_gap_eV": 0.31, "growth_for_these_energies": {"favours_the_defect": "most", "chemical_potentials_from_elements_at_0_K_eV": {"Ba": -5.12}, "in_equilibrium_with": ["solid AgS₂ (structure by analogy)", "solid Ag₂S from the Materials Project", "solid LaS₂ from the Materials Project"]}, "opposite_growth": {"chemical_potentials_from_elements_at_0_K_eV": {"Ba": -4.27}, "in_equilibrium_with": ["elemental Ag", "solid BaLaAgS₃ from OQMD", "solid BaS from the Materials Project"], "adds_to_formation_energy_eV": 0.85}}, "structure": {"cell": {"a": 14.033, "b": 4.266, "c": 11.261, "beta": 94.75}, "sites": [["Ag", "2a", 0, 0, 0], ["Ag", "4i", 0.0195, 0, 0.2533], ["Ag", "4i", 0.3563, 0, 0.0358], ["Ba", "4i", 0.251, 0, 0.709], ["La", "2d", 0, 0.5, 0.5], ["S", "4i", 0.1322, 0, 0.4477], ["S", "4i", 0.1581, 0, 0.0996], ["S", "4i", 0.414, 0, 0.2574]], "relaxed_in": "r²SCAN", "starting_structure": "a measured one from the Crystallography Open Database"}, "ground_state": {"method": "r²SCAN", "program": "our DFT code", "energy_above_hull_meV_per_atom": 0, "magnetic_order": "none"}, "notes_on_the_results": {"notes": ["Aligned by the mean electrostatic potential, HSE06's valence-band top lies 0.47 eV below r²SCAN's, and its conduction-band bottom 0.10 eV above r²SCAN's, whose gap is 1.68 eV with the supercell's settings. Unless it is said below, a deep level stays put while those edges move, so its depth changes by that edge's shift.", "The level (−1/−2) isn't settled: at a charge of −1, no state was found that holds its hole, but with a calculated band mass of 0.94 free-electron masses that would be bound too tightly for a hydrogen-like model. Whatever that state's energy, the charges 0 and −2 cross 0.15 eV above the valence-band top and 2.11 eV below the conduction-band bottom.", "At a charge of −2, its 7 nearest S (at first 3.19 to 3.29 Å away) move about 0.1 Å outwards, and its 4 nearest Ag (at first 3.85 Å away) move about 0.05 Å inwards. At a charge of +2, one S atom nearby moves 2.5 Å towards the site, and then has 2 S at 2.07 to 2.12 Å.", "At a charge of 0 it or the atoms near it can rearrange, but the best such structure that was found misses being stable by 0.14 eV where it comes nearest: one S atom nearby moves 1.8 Å towards the site, and then has 1 S at 2.12 Å.", "The following capture's numbers are only for information, and aren't settled, since the energy of one of its two charges isn't. At a charge of +2 the defect can capture an electron from the conduction-band bottom, which frees 1.72 eV. The atoms then move, by 15.3 amu^½ Å in mass-weighted distance, and give 1.78 eV to phonons, which is more than that, so it gives off no light. Of that relaxation, 0.18 eV is the correction for the cell's size, mostly for the ions' polarisation beyond it. The motion and its forces are only those within the cell. By the forces that set off that motion, the phonons' mean energy is 14 meV, and so the Huang–Rhys factor is 126. The two states' parabolas cross 0.00 eV up, which is the classical barrier to capture without light. Any error in HSE06's gap passes into these energies. This capture is at the level (+2/+1), 0.53 eV above the valence-band top and 1.72 eV below the conduction-band bottom. That isn't among the levels above, since the state at a charge of +1 misses being stable by 0.34 eV where it comes nearest. In that state, with one unpaired electron and 48% of the atoms' spin on five S and three Ag, one S atom nearby moves 1.8 Å towards the site, and then has 1 S at 2.11 Å.", "At a charge of 0 at least one starting structure didn't settle, or rearranged the whole cell, and is left out. At a charge of 0 or above, the vacancy's holes can bond the anions around it in many ways. So further starting structures brought those anions together, or moved one towards the empty site. The most promising new structures, if any, were also relaxed in r²SCAN, and count where it finds them clearly lower. A still lower one isn't ruled out. Much of the conduction-band bottom lies on La, whose 4f levels r²SCAN misplaces, so the defect's levels are less sure than usual.", "These further numbers aren't settled. By r²SCAN's own states, at +2, +1, 0 and −2, (+2/−2) lies 0.20 eV above the valence-band top. With a calculated band mass of 0.94 free-electron masses, a hydrogen-like model would bind the hole at a charge of −1 by roughly 0.26 eV, though it doesn't hold for so tight an orbit.", "Whether a charge more positive than −1 is stable isn't known, since that turns on an energy that this method can't give.", "These numbers aren't settled, and are only for information. With the Fermi level at the valence-band top, the formation energy came out at 2.28 eV at a charge of +1, 2.26 eV at 0 and 2.31 eV or less at −1. A bound isn't a run's energy, but that of the next charge with a weakly bound carrier added.", "With the Fermi level less than 0.97 eV below the conduction-band bottom its energy is below zero, so it would form until it had pushed the Fermi level back."], "on_the_method": {"known_error": "This sort of defect wasn't checked systematically, but donors' levels deeper than 0.1 eV were 0.4 eV from measured ones on average, and anion vacancies' 0.6 eV; formation energies were 0.5 eV off for Schottky and Frenkel pairs, nearly all in halides, and a like calculation of neutral oxygen vacancies was 0.8 eV off."}}, "run_times": {"this_property": ["Our DFT code, r²SCAN single point (14 atoms, 36 k-points): 9 s on 4 vCPUs (AMD EPYC 9R45).", "Our DFT code, HSE06 single point with band energies (14 atoms, 36 k-points, bands at 2 k-points): 2.4 min on 16 vCPUs (AMD EPYC).", "Our DFT code, r²SCAN single point with band energies (14 atoms, 60 k-points, bands at 4 k-points): 10 s on 4 vCPUs (AMD EPYC).", "Our DFT code, r²SCAN DFPT Γ-point phonons, permittivity and Born charges with their ground state (14 atoms, 60 k-points, further k-points of its own for the field's response): 69 s on 16 vCPUs (AMD EPYC).", "pydefect, finite-size charge corrections, 23 runs: 2 to 3 s each on 4 vCPUs (AMD EPYC), summing to 53 s.", "Its runs, timed or not, include those on the perfect crystal, and any on an element, but not those behind its hull of competing phases."]}}